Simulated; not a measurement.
{"title": "V dissolved in Ni₂Si", "series": ["Guests in Ni₂Si, between the sites", "Guests in Ni₂Si, on the Ni site", "Guests in Ni₂Si, on the Si site", "V in silicides, between the sites", "V in silicides, on a metal's site", "V in silicides, on a non-metal's site"], "method": "Plane-wave PAW DFT in our DFT code, in a neutral periodic cell of the ideal crystal, of fixed size, at 0 K, with no zero-point energy or spin–orbit coupling. The learned potential PET-OMat-S 1.0 proposed starting structures, and gives none of the values. r²SCAN relaxed them with quicker settings: a 2×2×2 k-mesh, a smearing of 0.2 eV, coarser grids, larger cores for a host's late metals, and plane waves that fade out around 390 eV. r²SCAN's energies are single points at those structures, on a 7×7×6 mesh (interpolated from a coarser one) with that cutoff at 510 eV and a search for lower electronic and magnetic states, and are extrapolated from a smearing of 0.1 eV to none. PBEsol, RPBE and optB86b-vdW gave single points on the coarse mesh, with spin only where r²SCAN has moments and with those structures stretched to each one's own lattice, and take r²SCAN's correction for the mesh.", "definitions": "A solution energy is that of putting one guest atom in the crystal, and is positive where that costs energy. The guest comes from body-centred cubic V. A removed host atom goes to a reservoir at either of two limits. Each is where the host meets that pure element (face-centred cubic Ni; diamond-cubic Si) or, if that comes first, where the other element's vacancies cost nothing. Each method has its own limits, which are named as in r²SCAN. These are outer bounds, which ignore antisites, the host's other compounds and any that the guest would form. A relaxation volume is by how much the defect would swell the crystal at a fixed shape (which the bulk modulus also assumes), from the cell's pressure. The strain energy is roughly what that swelling would take off the solution energy, and hasn't been taken off. A route's highest saddle includes the making of any vacancy, and so is its activation energy in equilibrium, along its easiest direction. Routes and sites that aren't listed aren't compared, and may be lower.", "known_errors": "These solution energies haven't been checked against measurements. Interstitials' barriers in compounds haven't been checked against measurements. In compounds, activation energies were on average 51% off the measured ones, and 9 of 10 were too high. That misses our mark for the values. In tests, a final mesh 1.6 times as dense moved 9 solution energies by 0.03 eV on average (0.9% of their size, and 0.06 eV at most). Cells of twice the size moved 15 solution energies by 0.05 eV on average (1.4% of their size, and 0.19 eV at most). VASP in our DFT code's place moved 9 solution energies by 0.01 eV on average (0.3% of their size, and 0.03 eV at most).", "host": {"name": "Ni₂Si", "structure": "Co₂Si type", "space_group": "Pnma (62)", "r²SCAN lattice constants, Å": [4.93, 3.698, 7.01], "r²SCAN bulk modulus, GPa": 219, "supercell": "96 sites, at least 10.19 Å from their images", "formation energy, eV per atom": {"r²SCAN": -0.53, "PBEsol": -0.62, "RPBE": -0.51, "optB86b-vdW": -0.54}, "r²SCAN mean Bader charges, e": {"Ni": -0.28, "Si": 0.56}, "r²SCAN chemical potentials, in eV from the pure elements'": {"Ni-rich": {"Ni": 0.0, "Si": -1.58}, "Si-rich": {"Ni": -0.79, "Si": 0.0}}}, "sites": {"on the Ni site": {"solution energy, eV": {"against pure Ni": {"r²SCAN": 0.51, "PBEsol": 0.77, "RPBE": 0.57, "optB86b-vdW": 0.65}, "Ni-rich": {"r²SCAN": 0.51, "PBEsol": 0.77, "RPBE": 0.57, "optB86b-vdW": 0.65}, "Si-rich": {"r²SCAN": -0.28, "PBEsol": -0.17, "RPBE": -0.2, "optB86b-vdW": -0.16}}, "agreement": "r²SCAN, PBEsol, RPBE and optB86b-vdW put its value against pure Ni from 0.51 to 0.77 eV, a spread of 51% of r²SCAN's value.", "in r²SCAN": {"guest's nearest atoms' distances, Å": {"Si": [2.45, 2.45, 2.52, 2.58, 2.58], "Ni": [2.55, 2.56, 2.57, 2.57, 2.59, 2.68, 2.68, 2.71]}, "guest's Bader charge, e": 1.05, "guest's Bader volume, Å³": 9.3, "guest's moment, μB": 1.42, "relaxation volume, Å³": 5.1, "guest's moment in the other methods, μB": {"PBEsol": 0.37, "RPBE": 0.91, "optB86b-vdW": 0.46}, "those distances in the perfect crystal, Å": {"Si": [2.32, 2.32, 2.39, 2.55, 2.55], "Ni": [2.54, 2.54, 2.54, 2.54, 2.56, 2.61, 2.69, 2.69]}, "guest's distance from the site, Å": 0.02, "largest move of a host atom, Å": 0.17, "strain energy of the fixed cell, eV": 0.02, "atoms around the guest (x y z from it, Å)": "Si -1.43 -1.89 -0.64; Si -1.43 1.89 -0.64; Si 0.93 0.00 -2.34; Ni 2.48 0.00 0.59; Ni 0.66 0.00 2.47; Ni 1.47 1.84 -1.03; Ni 1.47 -1.84 -1.03; Si 1.24 1.88 1.28; Si 1.24 -1.88 1.28; Ni -2.52 0.00 0.61; Ni -1.07 -1.85 1.63; Ni -1.07 1.85 1.63; Ni -1.97 0.00 -1.86; Si -1.63 0.00 2.85; Ni -0.45 1.81 -2.80; Ni -0.45 -1.81 -2.80", "each Wyckoff site's energy over the lowest, with the quicker settings, eV": [["4c", 0.0], ["4c", 0.48]]}}, "on the Si site": {"solution energy, eV": {"against pure Si": {"r²SCAN": 1.48, "PBEsol": 1.69, "RPBE": 1.45, "optB86b-vdW": 1.46}, "Ni-rich": {"r²SCAN": -0.11, "PBEsol": -0.18, "RPBE": -0.09, "optB86b-vdW": -0.15}, "Si-rich": {"r²SCAN": 1.48, "PBEsol": 1.69, "RPBE": 1.45, "optB86b-vdW": 1.46}}, "agreement": "r²SCAN, PBEsol, RPBE and optB86b-vdW put its value against pure Si from 1.45 to 1.69 eV, a spread of 16% of r²SCAN's value.", "in r²SCAN": {"guest's nearest atoms' distances, Å": {"Ni": [2.34, 2.35, 2.35, 2.35, 2.39, 2.39, 2.44, 2.5, 2.66, 2.66], "Si": [2.93, 2.98, 2.98]}, "guest's Bader charge, e": 1.13, "guest's Bader volume, Å³": 9.0, "guest's moment, μB": 0.0, "relaxation volume, Å³": 2.0, "those distances in the perfect crystal, Å": {"Ni": [2.29, 2.29, 2.29, 2.3, 2.32, 2.32, 2.39, 2.55, 2.55, 2.68]}, "guest's distance from the site, Å": 0.2, "largest move of a host atom, Å": 0.12, "strain energy of the fixed cell, eV": 0.0, "atoms around the guest (x y z from it, Å)": "Ni -1.08 1.93 -0.78; Ni -1.08 -1.93 -0.78; Ni 0.77 1.89 1.18; Ni 0.77 -1.89 1.18; Ni -0.65 0.00 2.29; Ni 0.05 0.00 -2.39; Ni 2.42 0.00 0.30; Ni -2.48 0.00 0.32; Ni 1.37 1.87 -1.30; Ni 1.37 -1.87 -1.30; Si -2.20 0.00 -1.94; Si -1.82 1.84 1.49; Si -1.82 -1.84 1.49; Si 2.54 0.00 -1.97; Ni 1.81 0.00 2.78"}}, "added, as an interstitial": {"solution energy, eV": {"r²SCAN": 3.35, "PBEsol": 3.57, "RPBE": 3.07, "optB86b-vdW": 3.29}, "agreement": "r²SCAN, PBEsol, RPBE and optB86b-vdW put it from 3.07 to 3.57 eV, a spread of 15% of r²SCAN's value.", "in r²SCAN": {"form": "The guest is on a site of Ni, 0.15 Å from its centre. Empty or shared site: Ni (3.3 Å from the guest). An atom of Ni (2.6 Å from the guest) lies off the sites, 2.06 Å from an atom of Si. An atom of Ni (3.9 Å from the guest) lies off the sites, 2.05 Å from an atom of Si.", "guest's nearest atoms' distances, Å": {"Si": [2.46, 2.49, 2.59, 2.6, 2.61], "Ni": [2.59, 2.61, 2.62, 2.65, 2.65, 2.66, 2.7, 2.72, 2.8, 3.14]}, "guest's Bader charge, e": 1.1, "guest's Bader volume, Å³": 9.4, "guest's moment, μB": 1.5, "relaxation volume, Å³": 22.5, "atoms around the guest (x y z from it, Å)": "Si 1.50 1.90 0.46; Si 1.48 -1.90 0.63; Si -1.25 1.82 -1.35; Ni -2.50 -0.02 -0.69; Si -1.24 -1.89 -1.29; Ni -0.67 -0.05 -2.53; Si -1.34 0.18 2.24; Ni -1.58 -1.84 0.99; Ni 0.46 -0.80 2.48; Ni -1.59 1.92 0.90; Ni 2.52 -0.03 -0.84; Ni 1.03 -1.85 -1.68; Ni 1.03 1.79 -1.78; Ni 2.28 0.13 1.61; Ni 0.43 1.75 2.57; Si 1.55 -0.04 -3.02", "strain energy of the fixed cell, eV": 0.34}}}, "compared": {"Ni-rich": {"lowest of these sites": {"r²SCAN": "Si site", "PBEsol": "Si site", "RPBE": "Si site", "optB86b-vdW": "Si site"}, "each route's highest saddle over the guest on its lowest site, eV": {"as an interstitial": {"r²SCAN": 4.74, "PBEsol": 4.91, "RPBE": 4.25, "optB86b-vdW": 4.52}, "by Ni vacancies": {"r²SCAN": 3.36, "PBEsol": 3.64, "RPBE": 3.19, "optB86b-vdW": 3.42}}, "lowest of these routes": {"r²SCAN": "by Ni vacancies", "PBEsol": "by Ni vacancies", "RPBE": "by Ni vacancies", "optB86b-vdW": "by Ni vacancies"}}, "Si-rich": {"lowest of these sites": {"r²SCAN": "Ni site", "PBEsol": "Ni site", "RPBE": "Ni site", "optB86b-vdW": "Ni site"}, "each route's highest saddle over the guest on its lowest site, eV": {"as an interstitial": {"r²SCAN": 4.91, "PBEsol": 4.9, "RPBE": 4.36, "optB86b-vdW": 4.53}, "by Ni vacancies": {"r²SCAN": 1.95, "PBEsol": 1.76, "RPBE": 1.76, "optB86b-vdW": 1.82}}, "lowest of these routes": {"r²SCAN": "by Ni vacancies", "PBEsol": "by Ni vacancies", "RPBE": "by Ni vacancies", "optB86b-vdW": "by Ni vacancies"}}}, "run_times": ["r²SCAN relaxation of the perfect supercell, in our DFT code (96 atoms): 31 s on 16 vCPUs (AMD EPYC).", "r²SCAN single points at the full cutoff, on the fine mesh with a search for lower electronic states, and on the coarse mesh, in our DFT code, 10 runs (96 to 97 atoms): 29 to 47 s each on one H100.", "single points in PBEsol, RPBE, optB86b-vdW, in our DFT code, 4 runs (96 to 97 atoms): 16 to 68 s each on one H100.", "relaxations of a reference crystal or molecule in each functional, in our DFT code, 8 runs (1 to 12 atoms): 6 to 52 s each on 8 vCPUs (AMD EPYC).", "a search for single sites' forms with the learned potential PET-OMat-S 1.0, which only proposes structures, 2 runs (96 atoms): 32 to 51 s each on 4 vCPUs (Intel Xeon).", "r²SCAN relaxations of one site, in our DFT code, 2 runs (96 atoms): 113 to 282 s each on 8 vCPUs (AMD EPYC 9755).", "a search for forms and paths with the learned potential PET-OMat-S 1.0, which only proposes structures (97 atoms): 1,399 s on 8 vCPUs (AMD EPYC).", "a stretch of the search for the lowest path, which is many r²SCAN relaxations and elastic bands, in our DFT code (97 atoms): 1,288 s on one H100."]}